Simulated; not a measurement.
{"layers_of": "SiF", "formula": "SiF", "series": "Only the coverage changes.", "face": "C54-TiSi₂(131)", "about": "Part of a network of reactions for the thermal atomic layer deposition of TiSi2 on itself. The slab was cut from the crystal at rev-vdW-DF2's lattice (a = 4.805, b = 8.267, c = 8.541 Å), and is 7.5 Å thick, with its lowest 50% of atoms held and Si and Ti outermost. In rev-vdW-DF2 its surface energy is 10% above that of the lowest face that was tried, (111), at chemical potentials midway between those of the film's equilibria with its two neighbouring solids. In rev-vdW-DF2's tests of this slab with Cl, CO and an adatom, a finer k-mesh than the energies' moved an energy of adsorption by up to 0.01 eV (0.8%), a wider cell (where the site was the same) by 0.008 eV (0.5%), and more held layers by 0.01 eV (0.7%), where the percentages are of those energies' mean size. By rev-vdW-DF2's static energies this ending would take up more Si even at the film's Si-poor limit, so a lone fragment here binds to a face that would probably be partly covered. The film is taken to be this form of the crystal, though it may grow in another, or be amorphous.", "method": "Plane-wave PAW DFT in our DFT code. rev-vdW-DF2 made the structures and vibrations, from starts that learned potentials proposed, and r²SCAN+rVV10, optB88-vdW and RPBE are single points on those structures. optB88-vdW is close kin to rev-vdW-DF2, so their agreement shows little. RPBE has no dispersion, so it binds large fragments too weakly, to the slab and to each other. A star marks what is adsorbed. Energies are electronic, with no zero-point energy unless they say so. PET-MAD ran with D3 dispersion. The slab is Ti24Si48, with its lowest 36 atoms held, in a cell of 1.11 nm² by 25 Å, with a dipole correction. Its k-mesh is 2×2 shifted for structures and 3×3 shifted for energies, which are extrapolated from a Gaussian smearing of 0.2 eV. Each energy had a search for lower electronic states. rev-vdW-DF2's also tested for a magnet, and the other methods have spin only where it found one. Each layer is the lowest that was found with every copy whole and touching the slab, and with no atom of the slab over about 1.8 Å from its site. It has to repeat with the cell, so an order that doesn't fit is missed. Copies may not come within bonding distance, of about 1.25 single bonds, except by metal, Si or B atoms, or as bare P. Nothing here tests a layer against breaking up, or against a compound of the film.", "known_errors": ["Against 9 binding energies of H, O and small molecules on Ru, Rh and Ir, derived from measurements, the mean absolute error was 0.33 eV (29% of the mean size) in rev-vdW-DF2, 0.49 (43%) in r²SCAN+rVV10, 0.33 (29%) in optB88-vdW and 0.29 (25%) in RPBE. In rev-vdW-DF2, all of them were too strong. RPBE's error is mostly that of NH₃ and two alkanes, which it binds too weakly or not at all. In rev-vdW-DF2, 7 differences between them of over 0.2 eV (0.61 on average) were 25% off, and 100% had the right sign. So rev-vdW-DF2 missed our pass mark (0.2 eV and 25%, with differences under 50% off and 85% right in sign). Trends between faces are barely tested. No measured case had a halogen, a precursor or a large ligand, or was on Mo or a compound.", "Against the 7 densest layers seen in vacuum on Ru and Rh, the mean absolute error was 0.10 of a layer (17% of the mean size) in rev-vdW-DF2, 0.14 (23%) in r²SCAN+rVV10, 0.10 (17%) in optB88-vdW and 0.08 (14%) in RPBE. Ours end where one more molecule binds by under 30 kT, partly at assumed temperatures, and Cl's and Br's were 56% and 31% too dense in rev-vdW-DF2, though slow sticking may limit the measured ones. Against 2 measured falls of binding with coverage on Ru, the mean absolute error was 0.18 eV (41% of the mean size) in rev-vdW-DF2, 0.15 (34%) in r²SCAN+rVV10, 0.18 (40%) in optB88-vdW and 0.07 (16%) in RPBE. So rev-vdW-DF2 met our pass mark (20% in the layers, and 0.2 eV and 50% in the falls). No measured case was of a large ligand, or on Mo or a compound.", "For 42 random fragments and faces, a search twice as long from another seed differed by 0.010 eV a copy on average over 216 counts (4% of their mean change with coverage), and 0.24 at worst, where no atom of the slab had moved by over 0.8 Å. Where one had, it was 0.037 eV a copy on average over 69 counts (11% of their mean change with coverage), and 0.23 at worst.", "In 54 random cases with no spin in the narrower cells, VASP's r²SCAN+rVV10 gave the changes in a copy's mean energy with coverage within 0.011 eV of this program's on average (2.4% of their mean size), and 0.05 eV at worst."], "search": "At each count the learned potential PET-MAD began 64 to 96 relaxations, of ordered and random arrangements and of changes to the lowest. Another learned potential also ranked the lowest, with short anneals. DFT relaxed up to 4 of each count, and a lower one may exist.", "reaction": "HF(g) + SiH4(g) → SiF* + 2.5 H2(g)", "how_to_read": "A further copy's energy is the mean for those added since the row before. Structures have z from the clean slab's highest atom. Only the last listed copy vibrates, with everything else still, and it needn't be a typical one.", "clean_face_in_rev-vdW-DF2": {"sides_Å": [[11.3, 0.0], [-0.33, 9.78]], "repeats_of_its_smallest_cell": 3, "work_function_eV": 4.38, "highest_atoms_Å": "Si 7.23 2.15 -2.34; Si 3.25 8.67 -2.34; Si 10.89 5.41 -2.34; Ti 9.73 1.04 -2.31; Ti 5.75 7.56 -2.31; Ti 2.09 4.30 -2.31; Si 4.61 3.26 -2.24; Si 0.95 0.00 -2.24; Si 8.27 6.52 -2.24; Si 8.34 4.55 -0.61; Si 4.68 1.29 -0.61; Si 0.70 7.81 -0.61; Ti 10.79 3.55 -0.62; Ti 7.13 0.28 -0.62; Ti 3.15 6.81 -0.62; Si 1.98 2.47 -0.55; Si 9.29 8.99 -0.55; Si 5.63 5.73 -0.55; Si 11.26 1.05 -0.03; Si 7.28 7.57 -0.03; Si 3.62 4.31 -0.03; Ti 6.21 3.27 -0.07; Ti 2.55 0.00 -0.07; Ti 9.87 6.53 -0.07; Si 8.75 2.11 0.00; Si 4.76 8.63 0.00; Si 1.10 5.37 0.00"}, "layers": [{"copies": 1, "per_nm²": 0.9, "each_further_copy_eV": {"rev-vdW-DF2": -1.95, "r²SCAN+rVV10": -2.06, "optB88-vdW": -1.9, "RPBE": -1.52, "range": "0.54 eV, 29% of their mean size (0.16 eV without RPBE)", "signs": "agree"}, "in_rev-vdW-DF2": {"copies_by_their_bonds": {"Si to 3 Si and 2 Ti": 1}, "bonds_to_the_slab_Å": {"Si–Si": "2.36 to 2.46", "Si–Ti": "2.78 to 2.90"}, "mean_bader_charge_e": -0.38, "work_function_eV": 4.73, "largest_move_of_a_slab_atom_Å": 0.21, "the_last_copy's_wavenumbers_cm-1": "85 109 216 216 295 807", "structure_Å": "F 11.05 8.82 2.67; Si 10.98 8.86 1.05"}}, {"copies": 4, "per_nm²": 3.6, "each_further_copy_eV": {"rev-vdW-DF2": -1.78, "r²SCAN+rVV10": -1.81, "optB88-vdW": -1.71, "RPBE": -1.38, "range": "0.43 eV, 26% of their mean size (0.10 eV without RPBE)", "signs": "agree"}, "mean_of_all_copies_eV": {"rev-vdW-DF2": -1.82, "r²SCAN+rVV10": -1.88, "optB88-vdW": -1.75, "RPBE": -1.42}, "in_rev-vdW-DF2": {"copies_by_their_bonds": {"Si to 3 Si and 2 Ti": 2, "Si to 2 Si and 2 Ti": 2}, "bonds_to_the_slab_Å": {"Si–Si": "2.43 to 2.65", "Si–Ti": "2.65 to 2.93"}, "to_the_nearest_other_copy_Å": "2.38 to 2.39", "contacts_of_bonding_length_between_copies": {"Si–Si": 2}, "mean_bader_charge_e": -0.26, "work_function_eV": 5.67, "largest_move_of_a_slab_atom_Å": 0.33, "the_last_copy_is_bonded": "Si to 2 Si and 2 Ti", "the_last_copy's_wavenumbers_cm-1": "86 118 195 199 300 816", "structure_Å": "F 10.40 9.18 2.74; Si 11.01 8.83 1.27; F 3.07 2.69 2.75; Si 3.64 2.25 1.29; F 5.97 0.54 3.05; Si 5.53 0.82 1.51; F 2.04 7.12 3.05; Si 1.63 7.42 1.52"}}, {"copies": 6, "per_nm²": 5.4, "each_further_copy_eV": {"rev-vdW-DF2": -1.66, "r²SCAN+rVV10": -1.69, "optB88-vdW": -1.59, "RPBE": -1.22, "range": "0.47 eV, 31% of their mean size (0.10 eV without RPBE)", "signs": "agree"}, "mean_of_all_copies_eV": {"rev-vdW-DF2": -1.77, "r²SCAN+rVV10": -1.81, "optB88-vdW": -1.7, "RPBE": -1.35}, "in_rev-vdW-DF2": {"copies_by_their_bonds": {"Si to 2 Si and 2 Ti": 3, "Si to 3 Si and 2 Ti": 3}, "bonds_to_the_slab_Å": {"Si–Si": "2.44 to 2.66", "Si–Ti": "2.66 to 2.95"}, "to_the_nearest_other_copy_Å": "2.39", "contacts_of_bonding_length_between_copies": {"Si–Si": 3}, "mean_bader_charge_e": -0.22, "work_function_eV": 6.06, "largest_move_of_a_slab_atom_Å": 0.28, "the_last_copy_is_bonded": "Si to 3 Si and 2 Ti", "the_last_copy's_wavenumbers_cm-1": "99 132 182 203 320 802", "structure_Å": "F 9.71 3.85 3.07; Si 9.27 4.14 1.55; F 3.08 2.66 2.79; Si 3.70 2.28 1.34; F 10.39 9.19 2.79; Si 11.01 8.81 1.34; F 6.07 0.59 3.07; Si 5.62 0.88 1.55; F 2.08 7.12 3.07; Si 1.64 7.40 1.55; F 6.73 5.93 2.79; Si 7.35 5.55 1.34"}}, {"copies": 8, "per_nm²": 7.2, "each_further_copy_eV": {"rev-vdW-DF2": -1.31, "r²SCAN+rVV10": -1.26, "optB88-vdW": -1.31, "RPBE": -0.72, "range": "0.59 eV, 51% of their mean size (0.05 eV without RPBE)", "signs": "agree"}, "mean_of_all_copies_eV": {"rev-vdW-DF2": -1.65, "r²SCAN+rVV10": -1.68, "optB88-vdW": -1.6, "RPBE": -1.19}, "in_rev-vdW-DF2": {"copies_by_their_bonds": {"Si to 3 Si and 2 Ti": 2, "Si to 2 Si and 2 Ti": 2, "Si to 1 Si and 1 Ti": 2, "Si to 1 Si and 2 Ti": 1, "Si to 1 Ti": 1}, "bonds_to_the_slab_Å": {"Si–Si": "2.34 to 2.69", "Si–Ti": "2.52 to 2.92"}, "to_the_nearest_other_copy_Å": "2.36 to 2.42", "contacts_of_bonding_length_between_copies": {"Si–Si": 6}, "mean_bader_charge_e": -0.17, "work_function_eV": 6.35, "largest_move_of_a_slab_atom_Å": 0.32, "the_last_copy_is_bonded": "Si to 1 Si and 1 Ti", "the_last_copy's_wavenumbers_cm-1": "106 130 218 258 336 851", "structure_Å": "F 3.11 2.70 2.74; Si 3.71 2.27 1.30; F 6.12 0.63 3.05; Si 5.69 0.93 1.53; F 11.33 5.24 3.19; Si 10.58 5.00 1.78; F 10.48 9.13 2.76; Si 11.04 8.77 1.28; F 6.73 3.82 3.70; Si 7.26 4.03 2.19; F 8.38 7.04 3.34; Si 8.21 6.21 1.97; F 2.28 7.22 3.02; Si 1.76 7.46 1.52; F 10.10 2.02 3.17; Si 9.48 2.93 1.99"}}, {"copies": 10, "per_nm²": 9.0, "each_further_copy_eV": {"rev-vdW-DF2": -1.31, "r²SCAN+rVV10": -1.38, "optB88-vdW": -1.23, "RPBE": -0.71, "range": "0.67 eV, 58% of their mean size (0.15 eV without RPBE)", "signs": "agree"}, "mean_of_all_copies_eV": {"rev-vdW-DF2": -1.58, "r²SCAN+rVV10": -1.62, "optB88-vdW": -1.53, "RPBE": -1.1}, "in_rev-vdW-DF2": {"copies_by_their_bonds": {"Si to 1 Si and 1 Ti": 4, "Si to 3 Si and 2 Ti": 2, "Si to 1 Si and 2 Ti": 2, "Si to 1 Ti": 1, "Si to 2 Ti": 1}, "bonds_to_the_slab_Å": {"Si–Si": "2.33 to 2.86", "Si–Ti": "2.54 to 2.92"}, "to_the_nearest_other_copy_Å": "2.34 to 2.73", "contacts_of_bonding_length_between_copies": {"Si–Si": 11}, "mean_bader_charge_e": -0.15, "work_function_eV": 6.5, "largest_move_of_a_slab_atom_Å": 0.25, "the_last_copy_is_bonded": "Si to 3 Si and 2 Ti", "the_last_copy's_wavenumbers_cm-1": "111 153 197 210 249 807", "structure_Å": "F 1.45 3.04 2.90; Si 0.78 4.03 1.82; F 6.91 5.82 2.71; Si 7.31 5.56 1.18; F 3.12 0.60 3.70; Si 3.65 0.77 2.18; F 6.21 8.57 3.10; Si 5.54 9.47 1.95; F 4.69 3.81 3.28; Si 4.59 2.94 1.93; F 7.64 1.86 3.22; Si 6.98 1.78 1.75; F 3.08 7.60 3.04; Si 2.18 7.66 1.69; F -0.24 6.65 3.83; Si 0.19 6.34 2.31; F 9.10 4.05 3.05; Si 9.80 4.56 1.69; F -0.67 9.30 2.71; Si -0.15 8.80 1.26"}}, {"copies": 12, "per_nm²": 10.9, "each_further_copy_eV": {"rev-vdW-DF2": -0.9, "r²SCAN+rVV10": -0.89, "optB88-vdW": -0.87, "RPBE": -0.17, "range": "0.73 eV, 103% of their mean size (0.03 eV without RPBE)", "signs": "agree"}, "mean_of_all_copies_eV": {"rev-vdW-DF2": -1.47, "r²SCAN+rVV10": -1.49, "optB88-vdW": -1.42, "RPBE": -0.94}, "in_rev-vdW-DF2": {"copies_by_their_bonds": {"Si to 1 Si and 1 Ti": 6, "Si to 1 Si and 2 Ti": 2, "Si to 2 Si and 2 Ti": 1, "Si to 1 Ti": 1, "Si to 3 Si and 2 Ti": 1, "Si to 2 Si": 1}, "bonds_to_the_slab_Å": {"Si–Si": "2.34 to 2.87", "Si–Ti": "2.53 to 2.92"}, "to_the_nearest_other_copy_Å": "2.33 to 2.66", "contacts_of_bonding_length_between_copies": {"Si–Si": 11}, "mean_bader_charge_e": -0.13, "work_function_eV": 6.62, "largest_move_of_a_slab_atom_Å": 0.21, "the_last_copy_is_bonded": "Si to 2 Si", "the_last_copy's_wavenumbers_cm-1": "115 119 149 207 320 815", "structure_Å": "F 3.16 7.50 2.99; Si 2.23 7.43 1.67; F 11.06 6.74 3.92; Si 11.35 6.57 2.34; F 5.02 3.83 3.36; Si 4.80 3.02 1.98; F 9.03 4.26 2.84; Si 10.17 4.60 1.72; F 3.58 0.68 3.77; Si 3.82 0.88 2.18; F 0.79 9.85 3.60; Si 0.69 9.50 2.03; F 6.94 5.90 2.68; Si 7.26 5.57 1.15; F 8.76 8.83 2.82; Si 9.91 8.49 1.74; F 7.70 1.88 3.15; Si 7.04 1.75 1.69; F 6.08 8.54 3.10; Si 5.59 9.45 1.88; F 10.52 1.93 3.14; Si 11.36 2.54 1.90; F 2.32 4.62 3.41; Si 1.80 4.08 1.97"}}, {"copies": 14, "per_nm²": 12.7, "each_further_copy_eV": {"rev-vdW-DF2": -0.57, "r²SCAN+rVV10": -0.67, "optB88-vdW": -0.46, "RPBE": 0.23, "range": "0.90 eV, 187% of their mean size (0.21 eV without RPBE)", "signs": "differ, but only by RPBE's"}, "mean_of_all_copies_eV": {"rev-vdW-DF2": -1.34, "r²SCAN+rVV10": -1.38, "optB88-vdW": -1.28, "RPBE": -0.77}, "in_rev-vdW-DF2": {"copies_by_their_bonds": {"Si to 1 Si and 1 Ti": 7, "Si to 1 Si and 2 Ti": 2, "Si to 2 Si and 1 Ti": 2, "Si to 3 Si and 2 Ti": 1, "Si to 1 Ti": 1, "Si to 2 Si": 1}, "bonds_to_the_slab_Å": {"Si–Si": "2.36 to 2.91", "Si–Ti": "2.45 to 2.79"}, "to_the_nearest_other_copy_Å": "1.83 to 2.53", "contacts_of_bonding_length_between_copies": {"Si–Si": 19, "F–Si": 1}, "mean_bader_charge_e": -0.11, "work_function_eV": 6.58, "largest_move_of_a_slab_atom_Å": 0.26, "the_last_copy_is_bonded": "Si to 2 Si", "the_last_copy's_wavenumbers_cm-1": "112 163 183 212 384 792", "structure_Å": "F 8.62 6.49 3.63; Si 8.46 6.14 2.06; F 2.93 5.43 3.06; Si 3.68 5.74 1.65; F 7.24 1.40 3.11; Si 6.53 1.43 1.64; F 3.78 2.84 2.70; Si 3.85 2.21 1.21; F 3.10 8.10 3.02; Si 2.01 7.70 1.52; F 6.59 8.50 3.24; Si 6.02 8.85 1.77; F 4.09 0.48 3.86; Si 4.18 -0.14 2.38; F 12.59 3.23 2.74; Si 11.68 4.27 1.90; F 10.00 2.02 3.10; Si 9.64 3.10 1.95; F 11.25 6.92 3.91; Si 11.43 6.54 2.36; F 8.93 9.15 2.70; Si 10.06 8.66 1.66; F 1.17 0.61 3.54; Si 1.00 0.10 2.04; F 7.08 3.81 3.79; Si 7.39 3.90 2.20; F 5.75 6.10 3.74; Si 5.95 5.91 2.14"}}, {"copies": 16, "per_nm²": 14.5, "each_further_copy_eV": {"rev-vdW-DF2": 0.16, "r²SCAN+rVV10": 0.07, "optB88-vdW": 0.3, "RPBE": 0.86, "range": "0.79 eV, 227% of their mean size (0.23 eV without RPBE)", "signs": "agree"}, "mean_of_all_copies_eV": {"rev-vdW-DF2": -1.15, "r²SCAN+rVV10": -1.2, "optB88-vdW": -1.09, "RPBE": -0.57}, "in_rev-vdW-DF2": {"copies_by_their_bonds": {"Si to 1 Si and 1 Ti": 7, "Si to 1 Ti": 3, "Si to 2 Si and 1 Ti": 3, "Si to 1 Si and 2 Ti": 2, "Si to 3 Si and 1 Ti": 1}, "bonds_to_the_slab_Å": {"Si–Si": "2.30 to 2.92", "Si–Ti": "2.48 to 2.97"}, "to_the_nearest_other_copy_Å": "1.92 to 2.46", "contacts_of_bonding_length_between_copies": {"Si–Si": 28, "F–Si": 1}, "mean_bader_charge_e": -0.12, "work_function_eV": 6.8, "largest_move_of_a_slab_atom_Å": 0.46, "the_last_copy_is_bonded": "Si to 1 Si and 1 Ti", "the_last_copy's_wavenumbers_cm-1": "166 187 216 263 330 867", "structure_Å": "F 9.94 4.41 3.38; Si 9.58 4.35 1.79; F 1.17 4.52 3.03; Si 1.49 3.95 1.53; F 10.63 1.86 3.22; Si 11.28 2.16 1.78; F 8.35 6.92 3.55; Si 8.11 6.37 2.06; F 1.17 -0.55 3.88; Si 1.16 -0.68 2.28; F 3.89 4.15 3.41; Si 3.95 3.45 1.97; F 5.16 6.19 2.75; Si 4.59 7.27 1.48; F 3.64 9.26 4.02; Si 3.78 9.29 2.43; F 8.05 1.82 3.23; Si 7.89 2.68 1.89; F 6.55 4.37 3.85; Si 6.42 4.82 2.30; F 2.38 1.72 3.83; Si 2.35 1.70 2.21; F 6.58 8.79 3.30; Si 6.28 9.04 1.72; F 5.55 1.78 3.64; Si 5.50 1.47 2.04; F 8.92 9.34 2.58; Si 9.99 8.80 1.51; F 2.57 6.64 3.28; Si 2.19 7.17 1.78; F -0.33 6.72 3.83; Si -0.16 6.75 2.24"}}, {"copies": 18, "per_nm²": 16.3, "each_further_copy_eV": {"rev-vdW-DF2": 0.94, "r²SCAN+rVV10": 0.99, "optB88-vdW": 1.05, "RPBE": 1.85, "range": "0.91 eV, 75% of their mean size (0.11 eV without RPBE)", "signs": "agree"}, "mean_of_all_copies_eV": {"rev-vdW-DF2": -0.92, "r²SCAN+rVV10": -0.95, "optB88-vdW": -0.85, "RPBE": -0.3}, "in_rev-vdW-DF2": {"copies_by_their_bonds": {"Si to 2 Si and 1 Ti": 6, "Si to 1 Ti": 6, "Si to 1 Si and 2 Ti": 3, "Si to 1 Si and 1 Ti": 3}, "bonds_to_the_slab_Å": {"Si–Si": "2.41 to 2.73", "Si–Ti": "2.53 to 3.06"}, "to_the_nearest_other_copy_Å": "1.80 to 2.45", "contacts_of_bonding_length_between_copies": {"Si–Si": 33, "F–Si": 3}, "mean_bader_charge_e": -0.12, "work_function_eV": 7.06, "largest_move_of_a_slab_atom_Å": 0.43, "the_last_copy_is_bonded": "Si to 1 Ti", "the_last_copy's_wavenumbers_cm-1": "166 217 252 334 341 860", "structure_Å": "F 0.55 4.75 2.94; Si 1.06 3.79 1.40; F 1.92 7.98 3.51; Si 1.60 7.83 1.89; F 3.30 10.06 4.02; Si 3.51 9.61 2.50; F 5.69 5.68 3.97; Si 5.95 5.39 2.40; F 2.04 2.42 3.96; Si 2.30 2.13 2.40; F 9.35 8.94 3.96; Si 9.61 8.65 2.40; F 6.51 8.88 3.26; Si 6.46 8.75 1.63; F 10.49 2.36 3.26; Si 10.44 2.23 1.63; F 9.56 4.72 3.51; Si 9.25 4.57 1.89; F 5.91 1.46 3.51; Si 5.59 1.31 1.89; F 0.81 0.28 3.78; Si 0.61 0.15 2.18; F 8.12 6.80 3.78; Si 7.93 6.67 2.18; F 7.28 3.54 4.02; Si 7.49 3.08 2.50; F 8.19 1.49 2.94; Si 8.70 0.53 1.40; F 4.46 3.54 3.78; Si 4.27 3.41 2.18; F 2.85 5.62 3.26; Si 2.80 5.49 1.63; F 4.20 8.01 2.94; Si 4.72 7.06 1.40; F -0.36 6.80 4.02; Si -0.15 6.34 2.50"}}], "denser_layers": "With 19 copies PET-MAD's relaxations left no such layer: a copy broke up (32 starts). DFT didn't try that count. So the last row is where the search ended, and a real layer may saturate before or after it.", "lower_structures": ["In rev-vdW-DF2, with 1 in the cell, a start in which a copy broke up ended 0.55 eV a cell lower, so that layer is at best metastable."], "whether_the_methods_agree_on_further_copies": {"margin_eV": 0.05, "on_each_member's_sign": {"agree": 8, "disagree": 1}, "on_each_pair's_order": {"agree": 35, "disagree": 1}}, "run_times": ["a search for a fragment's layers with the learned potential PET-MAD (116 atoms): 4,482 s on 16 vCPUs (Intel Xeon).", "anneals by molecular dynamics, and relaxations with a learned potential, and not DFT, 9 runs (74 to 108 atoms): 81 to 138 s each on one shared H100.", "relaxations with a learned potential, and not DFT, 9 runs (74 to 108 atoms): 1 to 3 s each on one shared H100.", "rev-vdW-DF2 relaxation of a slab in our DFT code, 37 runs (72 to 108 atoms): 31 to 359 s each on 16 vCPUs (AMD EPYC, Intel Xeon).", "rev-vdW-DF2 single point on a slab in our DFT code, with a search for lower electronic states, 11 runs (72 to 108 atoms): 14 to 526 s each on 16 vCPUs (AMD EPYC, Intel Xeon).", "r²SCAN+rVV10 single point on a slab in our DFT code, with a search for lower electronic states, 10 runs (72 to 108 atoms): 104 to 234 s each on 16 vCPUs (AMD EPYC, Intel Xeon).", "optB88-vdW single point on a slab in our DFT code, with a search for lower electronic states, 10 runs (72 to 108 atoms): 31 to 139 s each on 16 vCPUs (AMD EPYC, Intel Xeon).", "RPBE single point on a slab in our DFT code, with a search for lower electronic states, 10 runs (72 to 108 atoms): 23 to 58 s each on 16 vCPUs (AMD EPYC, Intel Xeon).", "rev-vdW-DF2 force constants of an adsorbate by finite differences in our DFT code, 9 runs (74 to 108 atoms): 151 to 435 s each on 16 vCPUs (AMD EPYC, Intel Xeon)."]}